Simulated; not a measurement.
{"formula": "Ba2PtO4", "space_group": "I4_1/acd", "property": "orbital make-up of the electronic states", "method": {"name": "r²SCAN, with Löwdin's projections of the states", "program": "our DFT code", "known_error": "In our tests on 61 crystals, our DFT code and VASP agreed within 0.05 eV on a centre and 1 point on a share nine times in ten, but another choice of orbitals often changes a share by 10 to 60% of itself, and typically moves a centre by 0.1 eV, or by 0.3 for an early metal's d and 0.7 for a metal's p."}, "notes": ["Our DFT code projects the states on free atoms' orbitals, made orthogonal by Löwdin's method, and our own script averages over energy, so counts and shares are approximate.", "A shell's centre is the mean energy of the middle 80% of its filled states, over all its element's atoms, and its marks are the means around their 10% and 90% points. Its count includes its share of the bonds, so a formally empty shell has one too.", "What a shell has below the lowest energy that is counted, as in the 2s bands of N, O and F, is left out, so its count can be short.", "Energies are from the valence-band top, and states are counted down to −12 eV, or −17 for Ba 5p. A shell may have gaps between its marks, so its centre is a mean and needn't be a level. Weight in a distant band can pull a mark far out, and the centre too.", "The shares of the highest filled and the lowest empty state are means over any states that are degenerate with them. Those within 0.3 eV can differ, since a flatter band nearby can outweigh that state.", "The rest of the states lies in shells that aren't named, such as most elements' outer s, or in no orbital, as between the atoms. Most metals' empty p shells aren't projected on, so their neighbours' counts and shares take in part of that weight.", "The empty d shell of Ba is projected on for the shares, and not for the counts.", "The d shell of Ba is wide enough to take in part of the neighbours' states, so its weight in the filled states can be too high.", "These states are calculated without spin–orbit coupling, which would split Ba 5p and Pt 5d, and could mix or swap the make-up of the band edges.", "The remaining notes are on the crystal's structure and ground state.", "The ground state's two gaps alone don't show whether spin–orbit coupling has inverted the bands."], "caution": "The crystal's structure or ground state is in some doubt; see the notes after the results.", "structure": {"origin_choice": 2, "cell": {"a": 5.681, "c": 27.243}, "sites": [["Ba", "16d", 0, 0.25, 0.0509], ["Pt", "8a", 0, 0.25, 0.375], ["O", "16d", 0, 0.25, 0.2988], ["O", "16f", 0.2029, 0.4529, 0.125]], "relaxed_in": "r²SCAN", "starting_structure": "a calculated one from the Alexandria database"}, "values": {"filled_shells": {"Ba 5p": {"electrons_per_atom": 5.9, "centre_eV": -11.54, "lower_mark_eV": -11.9, "upper_mark_eV": -10.2}, "Pt 5d": {"electrons_per_atom": 7.7, "centre_eV": -4.07, "lower_mark_eV": -6.7, "upper_mark_eV": -0.7}, "O 2p": {"electrons_per_atom": 5.2, "centre_eV": -2.93, "lower_mark_eV": -6.2, "upper_mark_eV": -1.0}}, "shares_within_0.3_eV_of_the_valence_band_top_percent": {"O 2p": 56, "Pt 5d": 37, "Ba 5d": 3, "the rest": 4}, "shares_within_0.3_eV_of_the_conduction_band_bottom_percent": {"Pt 5d": 54, "O 2p": 33, "Ba 5d": 4, "the rest": 9}, "shares_of_the_highest_filled_state_percent": {"O 2p": 61, "Pt 5d": 34, "Ba 5d": 1, "the rest": 5}, "shares_of_the_lowest_empty_state_percent": {"Pt 5d": 54, "O 2p": 34, "Ba 5d": 5, "the rest": 7}}, "ground_state": {"method": "r²SCAN", "program": "our DFT code", "energy_above_hull_meV_per_atom": 42, "magnetic_order": "none"}, "notes_on_the_results": {"notes": ["The highest energy at which Ba 5p holds most of the states is −11.07 eV, and the next band begins 3.10 eV above that.", "The remaining notes are on the crystal's structure and ground state.", "In r²SCAN, a gap as narrow as this crystal's is often half the real one, or less."]}, "run_times": {"this_property": ["Our DFT code, r²SCAN single point with density of states, 2 runs (28 atoms, 6×6×6 k-mesh, 10×10×10 k-mesh for the density of states): 49 to 50 s each on 16 vCPUs (AMD EPYC).", "Of these, the runs added for the analysis of the shells (methods run: r²SCAN) used 13 vCPU-minutes.", "Of these, the runs added for the analysis of the band edges (methods run: r²SCAN) used 13 vCPU-minutes.", "A calculation may also rest on runs that weren't added for it."]}}